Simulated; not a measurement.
{"formula": "Hf4RhGa3", "space_group": "Pmm2", "property": "relaxed structure and formation energy", "method": {"name": "r²SCAN", "program": "dft", "known_error": "On alloys and other crystals with few anions or none in our tests, it missed measured formation enthalpies by 0.05 eV per atom and volumes by 1.5% on average. Its competing phases and elements may have used any of our builds. Put on one zero, their energies agreed within 0.13 meV per atom in nine of ten, but about one magnetic run in fifty ended in another state."}, "notes": ["A learned potential took the relaxation's first steps, and DFT finished it. No distortion of lower symmetry was looked for, except any that an order of spins or orbitals brings, so the crystal may be unstable against one.", "The values with spin–orbit coupling rest on a further run, with no atom moved. All the others leave it out.", "The hull is built from a list of measured and predicted phases of these elements, in the same method. Most of those were relaxed by a learned potential and then loosely by DFT, which in a few left the potential's cell as it was.", "In our tests the cohesive energies of 22 transition metals missed by 0.4 eV per atom on average, and a compound carries its elements' errors in proportion.", "The states at the Fermi level are averaged over about 0.1 eV.", "A label such as Hf1 counts that element's sites, in the structure's order.", "The formation energy is relative to hcp Hf, fcc Rh and α-Ga.", "Our list of phases has no other structure of this formula, so none was compared."], "values": {"formation_energy_eV_per_atom": -0.639, "energy_above_hull_meV_per_atom": 51, "cohesive_energy_eV_per_atom": 5.56, "band_gap_eV": 0.0, "states_at_fermi_level_per_eV_per_atom": 0.52, "unenhanced_sommerfeld_coefficient_mJ_per_K2_per_mol_of_atoms": 1.22, "density_g_per_cm3": 11.57, "volume_Å3_per_atom": 18.4, "magnetic_order": "none", "formation_energy_with_spin_orbit_eV_per_atom": -0.641, "band_gap_with_spin_orbit_eV": 0.0, "states_at_fermi_level_with_spin_orbit_per_eV_per_atom": 0.52, "dimensions_of_bonding": 3, "is_polar": true, "nearest_neighbours_Å": {"Ga–Ga": 2.5, "Rh–Ga": 2.6, "Hf–Rh": 2.66, "Hf–Ga": 2.75}, "neighbours": {"Hf1": "1 Rh at 2.66 Å, 6 Ga (4 at 2.78 and 2 at 2.98 Å) and 6 Hf (4 at 3.45 and 2 at 3.56 Å)", "Hf2": "7 Ga (1 at 2.75, 4 at 2.78 and 2 at 2.97 Å) and 6 Hf (4 at 3.42 and 2 at 3.56 Å)", "Hf3": "5 Ga (4 at 2.77 and 1 at 2.79 Å), 2 Rh at 3.05 Å and 6 Hf (4 at 3.42 and 2 at 3.48 Å)", "Hf4": "4 Rh at 2.74 Å, 3 Ga (1 at 2.87 and 2 at 2.94 Å) and 6 Hf (4 at 3.45 and 2 at 3.48 Å)", "Rh": "2 Ga at 2.60 Å and 7 Hf (1 at 2.66, 4 at 2.74 and 2 at 3.05 Å)", "Ga1": "2 Rh at 2.60 Å and 7 Hf (1 at 2.75, 4 at 2.77 and 2 at 2.94 Å)", "Ga2 and Ga3": "2 Ga at 2.50 Å (100° apart) and 7 Hf at 2.78 to 2.98 Å"}, "shortest_distances_of_other_pairs_Å": {"Rh–Rh": 3.77}, "lowest_mixture_of_other_formulas": [{"formula": "HfGa", "space_group": "I4_1/amd", "share_of_atoms": 0.75, "formation_energy_eV_per_atom": -0.604, "structure_is_by_analogy": true}, {"formula": "HfRh", "space_group": "Cmcm", "share_of_atoms": 0.25, "formation_energy_eV_per_atom": -0.946, "structure_is_by_analogy": true}], "energy_above_that_mixture_meV_per_atom": 51}, "structure": {"cell": {"a": 3.771, "b": 3.841, "c": 10.163}, "sites": [["Hf", "1a", 0, 0, 0], ["Hf", "1b", 0, 0.5, 0.2952], ["Hf", "1c", 0.5, 0, 0.5023], ["Hf", "1d", 0.5, 0.5, 0.7873], ["Rh", "1a", 0, 0, 0.7384], ["Ga", "1b", 0, 0.5, 0.5654], ["Ga", "1c", 0.5, 0, 0.2274], ["Ga", "1d", 0.5, 0.5, 0.0693]], "relaxed_in": "r²SCAN", "before_relaxation": {"source": "a calculated one from the Alexandria database", "space_group": "Pmm2", "cell": {"a": 3.743, "b": 3.914, "c": 10.203}, "sites": [["Hf", "1a", 0, 0, 0], ["Hf", "1b", 0, 0.5, 0.2989], ["Hf", "1c", 0.5, 0, 0.5054], ["Hf", "1d", 0.5, 0.5, 0.7905], ["Rh", "1a", 0, 0, 0.7399], ["Ga", "1b", 0, 0.5, 0.5678], ["Ga", "1c", 0.5, 0, 0.2306], ["Ga", "1d", 0.5, 0.5, 0.0711]]}}, "notes_on_the_results": {"notes": ["The HfGa in the mixture lies 29 meV per atom below a measured form, which is in space group Pbcm (COD 1522450).", "No lower state came from starting with parallel or opposed spins."]}, "run_times": {"relaxation_and_ground_state": ["The learned potential PET-MAD, first guess at the structure, which DFT may not use (8 atoms): 17 s on 4 vCPUs (AMD EPYC).", "r²SCAN single point, 11 runs (8 atoms): from 10 s (240 k-points, light settings) to 31 s (240 k-points, spin-polarised, light settings) on 4 vCPUs (AMD EPYC), summing to 4.3 min.", "r²SCAN single point, 2 runs (16 atoms, spin-polarised, light settings): 38 s (120 k-points) and 55 s (144 k-points) on 16 vCPUs (AMD EPYC).", "r²SCAN relaxation, 2 runs (8 atoms): 21 s (616 k-points, 5 steps) and 23 s (270 k-points, 9 steps) on 16 vCPUs (AMD EPYC).", "r²SCAN single point with band energies (8 atoms, 324 k-points, bands at 282 k-points): 21 s on 16 vCPUs (AMD EPYC).", "r²SCAN single point with density of states (8 atoms, 128 k-points, 1,024-point k-mesh for the density of states): 31 s on 4 vCPUs (AMD EPYC).", "r²SCAN+SOC single point with density of states (8 atoms, 128 k-points, 1,024-point k-mesh for the density of states): 40 s on 16 vCPUs (AMD EPYC).", "Together these used 73 vCPU-minutes."]}}